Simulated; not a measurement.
{"formula": "Cr3B4", "space_group": "Immm", "property": "dilute substitutional solute", "of": {"solute": "O", "on_the_site_of": "B"}, "method": {"name": "r²SCAN supercell, relaxed in a fixed cell and corrected for its strain", "program": "dft", "known_error": "In pure non-magnetic metals, plain r²SCAN missed 22 measured heats of solution by 0.13 eV on average and up to 0.5, 32 changes of volume by 0.6 Å³ and up to 3.8, with transition metals' the worst, and 18 bindings with a vacancy by 0.07 eV and up to 0.2, and all three heats at saturation were 0.3 to 0.7 eV too high; no compound was checked; no magnet was checked in this functional."}, "notes": ["One atom of O took the place of one of B in an antiferromagnetic supercell of 84 atoms that repeats every 9.1 Å, and the atoms were relaxed in the fixed cell. Each of two unlike sites was calculated.", "An element's sites are numbered in the order in which the structure lists them.", "The remaining notes are on the crystal's structure and ground state.", "r²SCAN puts the magnetic metals Cr, Fe and Co too low in energy beside many of their compounds, so one that has been made can seem unstable, most of all where that element is among its competing phases.", "r²SCAN can give a metal moments that are too large, or that the real one lacks, and can choose the wrong order."], "caution": "The crystal's structure or ground state is in some doubt; see the notes after the results.", "values": {"heat_of_solution_from_its_element_eV": null, "heat_of_solution_at_saturation_eV": null, "change_of_volume_Å3_per_solute_atom": null}, "structure": {"cell": {"a": 2.913, "b": 3.066, "c": 12.849}, "sites": [["Cr", "2a", 0, 0, 0], ["Cr", "4j", 0.5, 0, 0.1853], ["B", "4i", 0, 0, 0.4337], ["B", "4j", 0.5, 0, 0.3592]], "relaxed_in": "r²SCAN", "starting_structure": "a measured one from the Crystallography Open Database"}, "ground_state": {"method": "r²SCAN", "program": "dft", "energy_above_hull_meV_per_atom": 11, "magnetic_order": "antiferromagnetic"}, "notes_on_the_results": {"notes": ["With the O on B2, a check fails. It changes the moments of atoms over 5.1 Å away by up to 0.4 μB, so the supercell has left the crystal's magnetic state. So the numbers below are only as calculated, and none counts as a value.", "Its heat of solution on B2 is 0.15 eV, counted from O₂ molecules. That is for the growth of the host that favours the solute most, with a chemical potential, counted from the element at 0 K, of −0.20 eV for B, in equilibrium with solid CrB from the Materials Project and solid CrB₂ from the Materials Project. The heat would be 1.67 eV on B1. At saturation the heat on B2 is 4.25 eV, with chemical potentials, counted from the elements at 0 K, of −4.10 eV for O and −0.20 eV for B, in equilibrium with solid CrB from the Materials Project, solid CrB₂ from the Materials Project and solid B₂O₃ from the Materials Project. The higher the heat at saturation, the less dissolves there. The other elements' sites weren't calculated, and may be cheaper.", "With the O on B2, relaxing moves the nearest atoms: 2 B by 0.09 Å outwards on average. The O ends 0.72 Å off the site, and as nearest neighbours has 5 Cr at 1.76 to 2.04 Å. By the cell's stress and the host's bulk modulus, each atom of O would swell the crystal by 1.1 Å³, or 13% of a mean atom's volume. The O itself has next to no moment. The cell has a net moment of 1.80 μB.", "With the O on B1, a check fails. It changes the moments of atoms over 5.1 Å away by up to 0.6 μB, so the supercell has left the crystal's magnetic state. That bears only on a much dearer site's figure.", "No site between the atoms was calculated. Each cell was relaxed again after the O had been pushed 0.3 Å off its place, so that no symmetry could hold it. That relaxation gained 0.02 eV for the lone O on B1, but a later run or check failed there, so the results above leave that out. A lower form may still have been missed. Zero-point motion and the entropy of vibrations are left out.", "The remaining notes are on the crystal's structure and ground state.", "In its magnetic order, a distortion strains the crystal by up to 0.5%, which is averaged out in the structure that is given."]}, "run_times": {"this_property": ["Choice of a supercell: 2 s on 16 vCPUs (AMD EPYC).", "r²SCAN single point (14 atoms, 1,296 k-points, spin-polarised): 1.8 min on 16 vCPUs (AMD EPYC).", "r²SCAN single point, 6 runs (spin-polarised): from 93 s (14 atoms, 1,296 k-points) to 24 min (84 atoms, 216 k-points) on 16 vCPUs (AMD EPYC), summing to 62 min.", "r²SCAN relaxation in a fixed cell, 8 runs (84 atoms, 24 k-points, spin-polarised): from 51 s (4 steps) to 3.5 min (6 steps) on 16 vCPUs (AMD EPYC), summing to 19 min.", "Together these used 22 vCPU-hours.", "Its runs, timed or not, include those on the perfect crystal, but not any shared ones behind its elements' energies and its competing phases."]}}